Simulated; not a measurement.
{"material": "Er₃Si₅ on InP(001)", "family": "semiconductors under one contact", "design": {"semiconductor": "InP", "face": "(001)", "contact": "Er3Si5"}, "name": "Er₃Si₅ on InP(001)", "semiconductor": "InP", "semiconductor_face": "(001)", "contact": "Er3Si5", "contact_structure": "AlB₂ type with ordered vacancies", "contact_space_group": "P-62m", "spin": "none, so any magnetic order is left out", "terminating_element": null, "segregated_element": null, "method": "Periodic cells of alternating semiconductor and contact, each with two interfaces and its own orientation of the contact, which takes the strain. The learned potential PET-MAD chose each cell's endings and arrangement. Our DFT code then relaxed all but the semiconductor's middle in r²SCAN (PAW, 480 eV). A barrier joins r²SCAN's Fermi level to the bulk's HSE06 band edges through the electrostatic potential in that middle, with spin–orbit coupling in the valence edge. It and the interface energy are means of the cell's two interfaces. The interface energy is against the bulk semiconductor and the strained contact, whose strain energy is the learned potential's, at the chemical potentials given, which are in the middle of any range that is left free, and against the pure element for any added atoms. That with no reservoir has each cell at the potentials that favour it least, of those that the two crystals allow. A relaxation has settled once its forces are under 0.12 eV/Å and the next step promises under 0.03 eV, or once they are under 0.35 eV/Å and two steps have gained under 0.03 eV.", "check_against_measurements": {"summary": "The calculated electron barriers were compared with 84 published values, for cleanly laid metals and a few silicides on 16 semiconductors, and their difference between two semiconductors under one contact was 0.42 eV off (root mean square), or 0.38 eV without two partly finished cases. Diamond, SiC, GaN and ZnO were then set aside, as their barriers had been 0.6 to 1.2 eV off in separate checks of changing the contact, and on the other eleven it was 0.30 eV off, against 0.58 eV for predicting none, with barriers that were 0.16 eV too low on average, and nearly 0.4 eV on ZnS, ZnTe and CdTe. The difference between two contacts on one III–V crystal was worse than predicting none, and so was that between two nitrides or other such compounds on Si or Ge. On Ge, counting a later comparison, six of the seven contacts that were calculated under 0.35 eV measure 0.49 to 0.60. The ordered alloys, InAs, GaSb, AlSb, AlP, BP, BAs, BeTe, CdSe, the polar faces of CdS, compound contacts on any of these but Si and Ge, hole barriers, interface energies and the effect of changing the face are unchecked.", "properties": {"electron barrier": {"bar": "missed, with an error in a change of 0.42 eV, against a bar of 0.40 and 1.50 for predicting no change, once two partly finished cases are counted", "least_change_taken_as_resolved": "0.45 eV"}}, "failed": {"a barrier's change between two contacts on one III–V crystal": "an error in a change of 0.22 eV, against a bar of 0.40 and 0.17 for predicting no change", "a barrier's change between two nitrides or other such compounds on Si or Ge": "an error in a change of 0.36 eV, against a bar of 0.40 and 0.26 for predicting no change"}}, "known_limit": "Where our DFT code holds a lanthanide's 4f shell in the core, it uses pslibrary's PAW files with an added f projector. That projector was set by agreement with VASP, so a repeat in VASP isn't wholly independent.", "notes": ["the 4f electrons of Er are held in the core, as for a trivalent atom", "every interface is clean and at 0 K; the search lets the outer 3 to 4 Å of each crystal mix, which for a reactive metal can take up most or all of the contact, as that may be only 11 Å thick", "the search is short and can miss the lowest arrangement, and the barriers have no image lowering or band bending", "the k-mesh is shifted to leave out the zone's centre, so states at a band's very edge aren't sampled; a negative barrier means that the Fermi level lies in the band, and its size is rough", "VASP supplied the band edges' small steps from the k-mesh to the true extrema, and the spin–orbit shift", "the learned potential was given Y in place of Er"], "caution": "Some of these results are doubtful; see the notes after them.", "electron_barrier_eV": 0.2, "hole_barrier_eV": 1.13, "hse06_band_gap_eV": 1.34, "interface_energy_J_per_m2": 0.03, "interface_energy_with_no_reservoir_J_per_m2": 0.81, "values_are": "means over the cells", "cells_without_a_result": 0, "barrier_standard_error_eV": 0.14, "barrier_standard_error_is": "from the 0.14 eV by which such a contact's cells usually scatter", "chemical_potentials_against_the_elements_eV": {"In": -0.38, "P": -0.38, "Er": -0.93, "Si": -0.56}, "cells": [{"contact_face": "(10-10)", "contact_strains_percent": [1.4, -4.0], "area_angstrom2": 104.6, "formula": "Er39In48P54Si51", "electron_barrier_eV": 0.2, "hole_barrier_eV": 1.13, "interface_energy_J_per_m2": 0.03, "rough_electron_barriers_at_the_semiconductors_upper_and_lower_faces_from_the_field_in_its_middle_eV": [0.31, 0.09], "k_mesh": [4, 2, 1], "largest_force_eV_per_angstrom": 0.047, "relaxation_settled": true, "thickest_mixed_layer_angstrom": 1.5, "contact_atoms": 90, "contact_atoms_over_3.6_angstrom_from_the_semiconductors": 66, "structure_from_the_learned_potential": {"lattice_angstrom": [[8.349, 0.0, 0.0], [0.0, 12.523, 0.0], [0.068, 5.109, 42.833]], "species": ["Si", "Si", "Si", "Si", "Si", "Si", "Er", "Er", "Si", "Si", "Er", "Er", "Er", "Er", "Er", "Si", "Er", "P", "P", "P", "P", "P", "P", "Er", "In", "In", "In", "In", "In", "In", "P", "P", "P", "P", "P", "P", "In", "In", "In", "In", "In", "In", "P", "P", "P", "P", "P", "P", "In", "In", "In", "In", "In", "In", "P", "P", "P", "P", "P", "P", "In", "In", "In", "In", "In", "In", "P", "P", "P", "P", "P", "P", "In", "In", "In", "In", "In", "In", "P", "P", "P", "P", "P", "P", "In", "In", "In", "In", "In", "In", "P", "P", "P", "P", "P", "P", "In", "In", "In", "In", "In", "In", "P", "P", "P", "P", "P", "P", "In", "In", "In", "In", "In", "In", "P", "P", "P", "Si", "P", "Er", "Er", "P", "P", "Er", "Er", "Er", "Er", "Si", "Si", "Si", "Si", "Si", "Si", "Si", "Si", "Si", "Er", "Er", "Er", "Er", "Er", "Er", "Er", "Er", "Si", "Si", "Si", "Si", "Si", "Si", "Si", "Si", "Er", "Er", "Er", "Er", "Si", "Si", "Si", "Si", "Si", "Si", "Si", "Si", "Si", "Si", "Si", "Si", "Er", "Er", "Er", "Er", "Er", "Er", "Er", "Er", "Si", "Si", "Si", "Si", "Si", "Si", "Si", "Si", "Er", "Er", "Er", "Er", "Si", "Si", "Si", "Si"], "cartesian_positions_angstrom": [[4.124, 5.388, -16.124], [8.298, 5.242, -15.85], [0.034, 11.592, -15.603], [8.273, 2.927, -15.697], [4.186, 3.072, -15.502], [4.141, 11.551, -15.439], [2.014, 7.188, -15.49], [6.212, 0.986, -15.48], [8.298, 9.233, -15.456], [4.208, 9.191, -15.292], [6.226, 7.082, -15.168], [2.015, 1.138, -14.924], [6.484, 10.631, -13.58], [1.968, 10.11, -13.537], [3.182, 4.668, -13.303], [4.093, 12.492, -13.149], [7.234, 3.618, -13.221], [2.105, 7.171, -12.736], [6.142, 0.92, -12.71], [1.369, 2.717, -12.574], [5.672, 5.894, -12.554], [4.204, 10.6, -11.72], [0.012, 10.245, -11.644], [4.224, 7.857, -11.276], [1.291, 6.292, -10.425], [2.566, 2.234, -10.4], [5.396, 1.916, -10.358], [6.911, 6.048, -10.297], [6.378, 10.532, -10.114], [1.994, 10.627, -10.116], [2.191, 8.337, -8.968], [6.163, 8.232, -8.952], [6.319, 3.984, -8.956], [2.14, 4.318, -8.942], [2.049, 0.213, -8.815], [6.198, 0.06, -8.745], [4.108, 12.547, -7.294], [4.23, 4.224, -7.458], [4.163, 8.315, -7.312], [-0.027, 12.581, -7.342], [0.057, 4.094, -7.449], [0.011, 8.311, -7.433], [4.17, 2.149, -5.908], [4.188, 6.237, -5.893], [4.165, 10.425, -5.899], [0.009, 2.104, -5.868], [-0.002, 6.225, -5.964], [-0.002, 10.413, -5.962], [6.262, 10.436, -4.428], [6.262, 2.087, -4.428], [6.262, 6.262, -4.428], [2.087, 10.436, -4.428], [2.087, 2.087, -4.428], [2.087, 6.262, -4.428], [6.262, 0.0, -2.952], [6.262, 4.174, -2.952], [6.262, 8.349, -2.952], [2.087, 0.0, -2.952], [2.087, 4.174, -2.952], [2.087, 8.349, -2.952], [0.0, 8.349, -1.476], [0.0, 12.524, -1.476], [0.0, 4.174, -1.476], [4.174, 8.349, -1.476], [4.174, 12.524, -1.476], [4.174, 4.174, -1.476], [0.0, 10.436, 0.0], [0.0, 2.087, 0.0], [0.0, 6.262, 0.0], [4.174, 10.436, 0.0], [4.174, 2.087, 0.0], [4.174, 6.262, 0.0], [2.087, 6.262, 1.476], [2.087, 10.436, 1.476], [2.087, 2.087, 1.476], [6.262, 6.262, 1.476], [6.262, 10.436, 1.476], [6.262, 2.087, 1.476], [2.087, 8.349, 2.952], [2.087, 0.0, 2.952], [2.087, 4.174, 2.952], [6.262, 8.349, 2.952], [6.262, 0.0, 2.952], [6.262, 4.174, 2.952], [4.174, 4.174, 4.428], [4.174, 8.349, 4.428], [4.174, 12.524, 4.428], [0.0, 4.174, 4.428], [0.0, 8.349, 4.428], [0.0, 0.0, 4.428], [4.17, 6.253, 5.907], [4.137, 10.438, 5.906], [4.15, 2.086, 5.937], [-0.021, 6.257, 5.917], [0.016, 10.444, 5.904], [0.067, 2.087, 5.916], [6.297, 2.203, 7.296], [6.237, 6.26, 7.403], [6.248, 10.317, 7.301], [2.093, 2.139, 7.495], [2.081, 6.235, 7.378], [2.075, 10.449, 7.422], [6.331, 12.515, 8.638], [2.001, 8.345, 8.817], [6.289, 4.163, 8.889], [6.263, 8.356, 8.893], [2.06, 4.214, 8.98], [2.129, 12.525, 8.992], [4.093, 8.27, 10.249], [4.46, 0.095, 10.227], [8.171, 12.329, 10.273], [4.225, 4.158, 10.413], [0.003, 7.999, 10.432], [8.304, 4.563, 10.498], [0.26, 10.263, 11.884], [4.281, 10.512, 11.878], [4.13, 2.046, 11.944], [4.146, 6.322, 11.954], [0.037, 1.845, 12.038], [2.144, 12.436, 12.138], [8.034, 6.225, 13.116], [2.303, 6.155, 13.167], [5.513, 7.152, 13.501], [6.465, 9.696, 13.57], [2.267, 9.042, 13.595], [2.096, 3.216, 13.679], [6.249, 2.695, 13.708], [8.3, 0.408, 13.889], [4.231, 11.668, 13.932], [8.246, 4.28, 15.36], [0.111, 10.395, 15.547], [4.221, 4.105, 15.595], [0.049, 8.048, 15.572], [4.236, 9.967, 15.635], [4.187, 1.782, 15.645], [0.051, 1.939, 15.707], [2.139, 12.362, 15.849], [6.287, 12.354, 15.945], [2.188, 6.144, 15.963], [6.154, 6.233, 16.016], [6.343, 9.251, 17.625], [6.257, 2.983, 17.58], [2.086, 9.221, 17.592], [2.145, 2.991, 17.565], [0.049, 11.278, 17.745], [0.01, 4.996, 17.685], [4.186, 11.229, 17.69], [4.195, 5.014, 17.812], [0.037, 1.097, 18.011], [0.028, 7.3, 17.955], [4.196, 1.038, 17.994], [4.199, 7.326, 17.995], [6.283, 12.231, 19.633], [6.289, 5.978, 19.641], [2.123, 12.238, 19.632], [2.107, 5.975, 19.63], [0.045, 9.768, 19.654], [0.028, 3.499, 19.613], [4.201, 9.74, 19.624], [4.204, 3.444, 19.659], [0.028, 1.057, 21.247], [0.03, 7.342, 21.2], [4.204, 1.051, 21.253], [4.2, 7.353, 21.199], [0.03, 11.258, 21.564], [0.023, 4.999, 21.542], [4.2, 11.242, 21.558], [4.205, 5.0, 21.547], [6.294, 2.987, 21.693], [6.291, 9.256, 21.686], [2.11, 2.986, 21.69], [2.114, 9.262, 21.702], [6.28, 12.371, 23.386], [6.281, 6.112, 23.367], [2.12, 12.381, 23.411], [2.124, 6.113, 23.322], [0.03, 1.865, 23.538], [0.025, 8.095, 23.499], [4.204, 1.881, 23.528], [4.198, 8.14, 23.514], [0.038, 4.194, 23.842], [0.031, 10.453, 23.896], [4.213, 4.204, 23.852], [4.192, 10.491, 23.994], [6.3, 2.854, 25.51], [6.287, 9.053, 25.402], [2.141, 2.886, 25.519], [2.103, 9.014, 25.436], [-0.022, 0.362, 25.451], [0.107, 6.426, 25.403], [4.251, 0.486, 25.501], [4.147, 6.655, 25.462]]}, "structure_relaxed_in_r2scan": {"lattice_angstrom": [[8.349, 0.0, 0.0], [0.0, 12.523, 0.0], [0.029, 5.093, 42.557]], "species": ["Si", "Si", "Si", "Si", "Si", "Si", "Er", "Er", "Si", "Si", "Er", "Er", "Er", "Er", "Er", "Si", "Er", "P", "P", "P", "P", "P", "P", "Er", "In", "In", "In", "In", "In", "In", "P", "P", "P", "P", "P", "P", "In", "In", "In", "In", "In", "In", "P", "P", "P", "P", "P", "P", "In", "In", "In", "In", "In", "In", "P", "P", "P", "P", "P", "P", "In", "In", "In", "In", "In", "In", "P", "P", "P", "P", "P", "P", "In", "In", "In", "In", "In", "In", "P", "P", "P", "P", "P", "P", "In", "In", "In", "In", "In", "In", "P", "P", "P", "P", "P", "P", "In", "In", "In", "In", "In", "In", "P", "P", "P", "P", "P", "P", "In", "In", "In", "In", "In", "In", "P", "P", "P", "Si", "P", "Er", "Er", "P", "P", "Er", "Er", "Er", "Er", "Si", "Si", "Si", "Si", "Si", "Si", "Si", "Si", "Si", "Er", "Er", "Er", "Er", "Er", "Er", "Er", "Er", "Si", "Si", "Si", "Si", "Si", "Si", "Si", "Si", "Er", "Er", "Er", "Er", "Si", "Si", "Si", "Si", "Si", "Si", "Si", "Si", "Si", "Si", "Si", "Si", "Er", "Er", "Er", "Er", "Er", "Er", "Er", "Er", "Si", "Si", "Si", "Si", "Si", "Si", "Si", "Si", "Er", "Er", "Er", "Er", "Si", "Si", "Si", "Si"], "cartesian_positions_angstrom": [[4.153, 5.393, -16.065], [8.317, 5.286, -15.846], [0.069, 11.584, -15.53], [8.35, 2.955, -15.554], [4.261, 3.044, -15.35], [4.178, 11.556, -15.465], [2.035, 7.196, -15.427], [6.282, 0.984, -15.412], [8.308, 9.209, -15.32], [4.232, 9.187, -15.167], [6.25, 7.1, -15.148], [2.058, 1.134, -14.921], [6.49, 10.668, -13.548], [1.954, 10.098, -13.497], [3.168, 4.678, -13.305], [4.114, 12.533, -13.165], [7.161, 3.578, -13.194], [2.144, 7.167, -12.716], [6.186, 0.898, -12.683], [1.34, 2.763, -12.597], [5.651, 5.881, -12.572], [4.181, 10.616, -11.733], [-0.006, 10.16, -11.643], [4.274, 7.898, -11.341], [1.275, 6.314, -10.44], [2.519, 2.24, -10.44], [5.356, 1.927, -10.367], [6.894, 6.031, -10.323], [6.357, 10.531, -10.122], [1.985, 10.595, -10.111], [2.18, 8.324, -8.947], [6.162, 8.227, -8.967], [6.303, 3.976, -8.948], [2.138, 4.319, -8.948], [2.041, 0.21, -8.831], [6.188, 0.075, -8.754], [4.098, 12.532, -7.309], [4.214, 4.22, -7.468], [4.169, 8.298, -7.33], [-0.029, 12.585, -7.353], [0.054, 4.106, -7.469], [-0.0, 8.322, -7.441], [4.167, 2.14, -5.908], [4.186, 6.228, -5.885], [4.164, 10.414, -5.899], [0.007, 2.114, -5.872], [-0.004, 6.23, -5.959], [-0.006, 10.426, -5.952], [6.262, 10.436, -4.428], [6.262, 2.087, -4.428], [6.262, 6.262, -4.428], [2.087, 10.436, -4.428], [2.087, 2.087, -4.428], [2.087, 6.262, -4.428], [6.262, 0.0, -2.952], [6.262, 4.174, -2.952], [6.262, 8.349, -2.952], [2.087, 0.0, -2.952], [2.087, 4.174, -2.952], [2.087, 8.349, -2.952], [0.0, 8.349, -1.476], [0.0, 12.524, -1.476], [0.0, 4.174, -1.476], [4.174, 8.349, -1.476], [4.174, 12.524, -1.476], [4.174, 4.174, -1.476], [0.0, 10.436, 0.0], [0.0, 2.087, 0.0], [0.0, 6.262, 0.0], [4.174, 10.436, 0.0], [4.174, 2.087, 0.0], [4.174, 6.262, 0.0], [2.087, 6.262, 1.476], [2.087, 10.436, 1.476], [2.087, 2.087, 1.476], [6.262, 6.262, 1.476], [6.262, 10.436, 1.476], [6.262, 2.087, 1.476], [2.087, 8.349, 2.952], [2.087, 0.0, 2.952], [2.087, 4.174, 2.952], [6.262, 8.349, 2.952], [6.262, 0.0, 2.952], [6.262, 4.174, 2.952], [4.174, 4.174, 4.428], [4.174, 8.349, 4.428], [4.174, 12.524, 4.428], [0.0, 4.174, 4.428], [0.0, 8.349, 4.428], [0.0, 0.0, 4.428], [4.18, 6.26, 5.93], [4.15, 10.438, 5.91], [4.153, 2.089, 5.936], [-0.014, 6.258, 5.933], [0.025, 10.443, 5.909], [0.059, 2.089, 5.918], [6.295, 2.217, 7.333], [6.252, 6.264, 7.465], [6.262, 10.299, 7.336], [2.094, 2.135, 7.507], [2.087, 6.252, 7.425], [2.088, 10.444, 7.446], [6.33, 12.516, 8.672], [1.99, 8.366, 8.884], [6.322, 4.16, 8.958], [6.301, 8.362, 8.964], [2.066, 4.204, 9.0], [2.149, 12.527, 9.01], [4.102, 8.276, 10.29], [4.473, 0.064, 10.289], [8.194, 12.378, 10.292], [4.217, 4.132, 10.443], [0.028, 8.034, 10.602], [8.352, 4.489, 10.616], [0.178, 10.438, 12.064], [4.211, 10.468, 11.944], [4.142, 2.035, 12.027], [4.181, 6.3, 11.967], [0.059, 1.799, 12.146], [2.162, 12.456, 12.175], [8.124, 6.213, 13.156], [2.377, 6.232, 13.256], [5.644, 7.011, 13.471], [6.388, 9.632, 13.631], [2.137, 9.112, 13.666], [2.097, 3.274, 13.669], [6.294, 2.633, 13.746], [8.255, 0.205, 13.898], [4.219, 11.651, 13.972], [8.275, 4.22, 15.416], [0.089, 10.408, 15.49], [4.218, 4.115, 15.559], [0.01, 8.045, 15.601], [4.186, 9.925, 15.633], [4.187, 1.777, 15.634], [0.055, 1.866, 15.713], [2.124, 12.382, 15.903], [6.273, 12.371, 15.949], [2.164, 6.166, 16.0], [6.176, 6.222, 16.029], [6.349, 9.258, 17.555], [6.269, 2.979, 17.517], [2.053, 9.227, 17.558], [2.131, 3.0, 17.512], [0.038, 11.308, 17.68], [0.008, 5.006, 17.681], [4.176, 11.232, 17.628], [4.196, 5.014, 17.755], [0.034, 1.103, 18.024], [0.012, 7.3, 18.003], [4.191, 1.047, 17.976], [4.196, 7.328, 17.929], [6.277, 12.177, 19.56], [6.285, 5.901, 19.587], [2.122, 12.186, 19.568], [2.101, 5.903, 19.57], [0.028, 9.837, 19.571], [0.02, 3.507, 19.56], [4.197, 9.806, 19.538], [4.194, 3.46, 19.582], [0.021, 1.047, 21.101], [0.026, 7.334, 21.043], [4.203, 1.042, 21.124], [4.191, 7.34, 21.054], [0.027, 11.25, 21.495], [0.019, 4.994, 21.478], [4.194, 11.237, 21.473], [4.197, 4.996, 21.466], [6.291, 2.988, 21.609], [6.28, 9.267, 21.573], [2.106, 2.984, 21.606], [2.112, 9.265, 21.583], [6.273, 12.383, 23.236], [6.263, 6.127, 23.201], [2.118, 12.388, 23.26], [2.121, 6.124, 23.18], [0.022, 1.896, 23.37], [0.023, 8.111, 23.33], [4.2, 1.884, 23.381], [4.189, 8.124, 23.356], [0.026, 4.232, 23.791], [0.024, 10.464, 23.803], [4.197, 4.204, 23.748], [4.188, 10.467, 23.816], [6.29, 2.78, 25.316], [6.276, 8.986, 25.216], [2.127, 2.812, 25.327], [2.102, 8.965, 25.25], [-0.019, 0.444, 25.252], [0.072, 6.529, 25.198], [4.229, 0.496, 25.327], [4.156, 6.667, 25.295]]}}], "notes_on_the_results": {"notes": ["in cell 1 the two interfaces together are rich in the semiconductor's anions, as the search could choose among a face's endings and add atoms; a real contact with fewer to draw on could have another barrier", "in its cell the two crystals have mixed, so the interface isn't abrupt: the barrier there is that of the mixed layer found, and not of the contact's own crystal and face, and the interface energy includes the heat of that reaction, as far as this thin cell and short search let it go", "the search could add or remove atoms at the chemical potentials given, as if from a reservoir, and the interface energy includes what that gained; had the two crystals been their only source, with pure elements left over, the same cells would give 0.81 J/m², or less if those elements reacted in turn"]}, "run_times": ["structure search with the learned potential PET-MAD (192 atoms): 1,111 s on 16 vCPUs (AMD EPYC).", "r²SCAN relaxation in our DFT code (192 atoms): 1,105 s on 16 vCPUs (Intel Xeon).", "r²SCAN single point in our DFT code (192 atoms): 548 s on 60 vCPUs (AMD EPYC)."]}